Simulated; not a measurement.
{"formula": "Ag6Zn2Al", "space_group": "C2/c", "property": "Bader charges", "method": {"name": "r²SCAN, with Bader's analysis of the density", "program": "our DFT code", "known_error": "In our tests on over 100 crystals, our DFT code's and VASP's mean charges of an element differed by 0.01 e in the median, and by about 0.3 e at most, in perchlorates, where our DFT code's match a calculation with all the electrons."}, "notes": ["Sites are numbered by element in the order of the structure's list, and are given only where an element's atoms differ by 0.05 e or more.", "A Bader charge is not an oxidation state: in a salt it's usually smaller, and in an alloy it also counts how the atoms share the space.", "Our own script averages the atoms' charges, and gives any maximum of the density on a bond between two like atoms of a non-metal or metalloid to those atoms.", "Electrons between the atoms, as in an electride, count as an atom's unless the density has a maximum there."], "values": {"mean_charges_e": {"Ag": -0.3, "Zn": 0.33, "Al": 1.15}, "charges_of_unlike_sites_e": {"Ag1": -0.27, "Ag2": -0.42, "Ag3": -0.21}, "mean_basin_volumes_Å3": {"Ag": 18.2, "Zn": 13.6, "Al": 11.0}}, "structure": {"cell": {"a": 13.071, "b": 9.444, "c": 4.815, "beta": 97.39}, "sites": [["Ag", "8f", 0.0579, 0.1239, 0.0211], ["Ag", "8f", 0.1097, 0.3761, 0.3061], ["Ag", "8f", 0.2238, 0.3732, 0.8488], ["Zn", "8f", 0.1663, 0.1239, 0.5834], ["Al", "4e", 0, 0.6268, 0.25]], "relaxed_in": "r²SCAN", "starting_structure": "a calculated one from the Alexandria database"}, "ground_state": {"method": "r²SCAN", "program": "our DFT code", "energy_above_hull_meV_per_atom": 53, "magnetic_order": "none"}, "run_times": {"this_property": ["Our DFT code, r²SCAN single point with Bader charges (18 atoms, 324 k-points): 30 s on 16 vCPUs (Intel Xeon)."]}}